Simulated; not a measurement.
{"formula": "LiTaO3", "space_group": "Cmcm", "property": "dielectric response", "method": {"name": "r²SCAN perturbation theory, at 0 K", "program": "dft"}, "notes": ["The indices and the reflectance, at normal incidence, hold well below the gap and above the vibrations, and the polarisability is by Clausius and Mossotti's relation. A single permittivity is a mean over directions, and the single index and the reflectance follow from the mean electronic permittivity. The principal indices are listed lowest first, and the birefringence is their spread.", "Tensors have x along a and y in the plane of a and b, and a Born tensor is that of the atom at its site's listed position, with a row for each direction of the field. An element's sites are numbered in the structure's order.", "The listed frequencies are harmonic, at Γ and transverse, with each degenerate set given once, and a negative one is imaginary. Stability away from Γ wasn't calculated.", "The values leave out spin–orbit coupling.", "The remaining notes are on the crystal's structure and ground state.", "In a wide-gap oxide of Ti, V, Nb, Ta, Mo or W, the gap in r²SCAN is typically 0 to 15% below the measured edge of absorption, by our tests."], "values": {"static_permittivity": null, "electronic_permittivity": 4.91, "ionic_permittivity": null, "refractive_index": 2.21, "principal_refractive_indices": [2.191, 2.223, 2.23], "birefringence": 0.039, "reflectance_below_the_gap": 0.143, "electronic_polarisability_Å3_per_formula_unit": 7.31, "static_permittivity_tensor": null, "electronic_permittivity_tensor": [[4.97, 0, 0], [0, 4.94, 0], [0, 0, 4.8]], "born_charges_e": [{"site": "Li1", "mean": 1.15, "tensor": [[0.99, 0, 0], [0, 1.31, 0], [0, 0, 1.14]]}, {"site": "Li2", "mean": 1.15, "tensor": [[1.29, 0, 0], [0, 1.01, 0], [0, 0, 1.16]]}, {"site": "Ta", "mean": 7.87, "tensor": [[7.83, 1.1, 0.93], [-1.32, 8.05, 0.05], [-1.19, -0.31, 7.74]]}, {"site": "O1", "mean": -3.06, "tensor": [[-1.64, 0, 0], [0, -6.01, 0], [0, 0.12, -1.53]]}, {"site": "O2", "mean": -2.97, "tensor": [[-5.69, 0, 0], [0, -1.64, 0.13], [0, 0.15, -1.59]]}, {"site": "O3", "mean": -2.99, "tensor": [[-1.64, -0.21, 0], [0.15, -1.57, 0], [0, 0, -5.77]]}], "infrared_active_frequencies_cm-1": [-115, 9, 58, 98, 151, 163, 172, 173, 179, 179, 216, 223, 241, 242, 250, 287, 292, 314, 321, 340, 408, 450, 468, 529, 546, 580, 587], "permittivity_that_each_adds": null, "other_optical_frequencies_cm-1": [-148, 35, 71, 127, 165, 197, 220, 241, 252, 270, 279, 284, 309, 313, 332, 347, 369, 378, 439, 474, 487, 489, 500, 548, 633, 648, 652, 893, 902, 940], "highest_polar_longitudinal_frequency_cm-1": 875}, "measured": ["Measured on LiTaO3 (R3c): electronic permittivity 4.75 (single crystal, at 500 nm, along c, square of index near 500 nm, not long-wavelength limit).", "Measured on LiTaO3 (R3c): electronic permittivity 4.497 (single crystal, in the basal plane, 300 K, polarized infrared reflectivity).", "Measured on LiTaO3 (R3c): electronic permittivity 4.527 (single crystal, along c, 300 K, polarized infrared reflectivity).", "Measured on LiTaO3 (trigonal, R3c): refractive index 2.176 (at 633 nm).", "Measured on LiTaO3 (R3c): refractive index 2.18 (single crystal, at 633 nm, listed as n0).", "Measured on LiTaO3 (R3c): refractive index 2.176 (single crystal, n0).", "Measured on LiTaO3 (R3c): size of the birefringence 0.002 (at 632.8 nm).", "Measured on LiTaO3 (R3c): size of the birefringence 0.002 (stoichiometric, negative sign)."], "structure": {"cell": {"a": 7.47, "b": 7.589, "c": 7.639}, "sites": [["Li", "4c", 0, 0.0142, 0.25], ["Li", "4c", 0, 0.4582, 0.25], ["Ta", "8d", 0.25, 0.25, 0], ["O", "8e", 0.3195, 0, 0], ["O", "8f", 0, 0.1841, 0.5613], ["O", "8g", 0.1832, 0.2344, 0.25]], "relaxed_in": "r²SCAN", "starting_structure": "a guess, made by putting other elements into another crystal's structure, and relaxing or resizing it with learned potentials"}, "ground_state": {"method": "r²SCAN", "program": "dft", "energy_above_hull_meV_per_atom": 51, "magnetic_order": "none"}, "notes_on_the_results": {"notes": ["The static permittivity is too unsure to count as a result. A vibration at Γ is imaginary, at 148i cm⁻¹, so in r²SCAN the crystal would distort, unless zero-point motion or heat holds it. The ions' response holds only at a minimum. Moving the atoms along the vibration at 148i cm⁻¹ would lower the space group to P2_1/m. From the electrons and the real vibrations alone, the static permittivity would be 14523 along a, 123 along b and 44.2 along c, with a mean of 4897. That leaves out a polar vibration that came out imaginary or at zero, so a real crystal's value may be far higher for a field along that vibration's dipole.", "The lowest optical vibration's kinetic energy is 95% O, and the highest one's 100% O.", "By site, the lowest vibration's kinetic energy is 55% O1 and 40% O3.", "The structure's symmetry forbids piezoelectricity.", "The remaining notes are on the crystal's structure and ground state.", "The crystal lies 51 meV per atom above another structure of this formula, a measured one (COD 2101846) in space group R3c."], "on_the_method": {"known_error": "In our tests against measurements, in r²SCAN, electronic permittivities under 5, in transition metals' compounds, were typically 10% off (4 crystals)."}}, "run_times": {"this_property": ["r²SCAN DFPT Γ-point phonons, permittivity and Born charges with their ground state (20 atoms, 36 k-points, further k-points of its own for the field's response): 60 s on 16 vCPUs (Intel Xeon)."]}}